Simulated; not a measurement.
{"material": "amorphous Ga₈₀Sn₂₀ oxide", "family": "amorphous oxide semiconductors", "design": {"base": "Ga", "second": "Sn", "second_percent": 20, "third": null, "third_percent": 0, "fourth": null, "fourth_percent": 0}, "nominal_atomic_percent": {"Ga": 30.77, "O": 61.54, "Sn": 7.69}, "method": "One cell of this glass, which learned potentials quenched from the melt and DFT then relaxed. One cell's values scatter about the glass's. Springs kept the hot anions from pairing. So fast a quench leaves more disorder than a real glass has, and the composition may really crystallise or unmix. VASP then calculated the cells in r²SCAN+rVV10 at one k-point, without spin. A cell counts as relaxed if no force is over 0.15 eV/Å. A learned potential proposes how the ions follow a strain or a field, and directions in which it slides are pinned. That can leave one cell's modulus a fifth too high. The moduli are Voigt's averages, an upper bound. Neighbours are counted within 1.32 times the cation's usual distance to its three nearest anions, and their means are over the cations. The mean bond length averages each kind of bond's median. The formation energy is from the elements' crystals and molecules, whose runs had their own cutoff and k-meshes, with no correction. The electrons' responses are plain r²SCAN's. The spectrum is of independent electrons on a finer mesh, with the empty bands raised by HSE06's shift. Tauc's line is fitted where α is 30,000 to 200,000 per cm, and no gap is given where it ends well below the cells' lowest transitions. The index is at 633 nm, from ε∞ in a finite field, with that spectrum's dispersion.", "check_against_measurements": {"summary": "Against measurements on dense films and bulk glasses of oxides and oxynitrides, this method's mean error, and its root-mean-square error in a change, were: density 1% low and 5% (45 cases); Young's modulus 18% low and 21% (29 cases); index 1% high and 3% (34 cases); dielectric constant κ 3% low and 37% (76 cases); Tauc gap 13% low and 23% (31 cases, and 1 with no value). Over amorphous materials of all sorts, they were 1% high and 2% for 50 bond lengths, and 1% high and 13% for 53 coordination numbers. No formation energy or thermal conductivity was compared.", "properties": {"density": {"bar": "met", "least_change_taken_as_resolved": "12%"}, "Young's modulus": {"bar": "missed, with an error in a change of 21% (23% among films), against a bar of 11% and 64% for predicting no change", "least_change_taken_as_resolved": "26%"}, "refractive index": {"bar": "missed, with an error in a change of 4.1% among films, against a bar of 3.5% and 19% for predicting no change", "least_change_taken_as_resolved": "7%"}, "dielectric constant κ": {"bar": "missed, with an error in a change of 37% (45% among films), against a bar of 15% and 90% for predicting no change", "least_change_taken_as_resolved": "57%"}, "mean bond length": {"bar": "missed, with an error in a change of 2.7% among films, against a bar of 2% and 22% for predicting no change", "least_change_taken_as_resolved": "4%"}, "mean coordination number": {"bar": "missed, with an error in a change of 13% (15% among films), against a bar of 10% and 69% for predicting no change", "least_change_taken_as_resolved": "17%"}}}, "atoms_in_the_cell": {"Ga": 30, "O": 61, "Sn": 8}, "density_g_per_cm3": 5.6, "youngs_modulus_gpa": 132.801, "mean_coordination": 4.921, "mean_bond_length_angstrom": 1.943, "formation_energy_ev_per_atom": -1.92, "bulk_modulus_gpa": 115.387, "shear_modulus_gpa": 50.758, "failures": [], "structure_from_the_learned_potential": {"cubic_cell_side_angstrom": 10.613, "positions_angstrom": {"Ga": [[4.341, 3.332, 9.155], [6.453, 8.568, 4.17], [6.075, 2.864, 1.951], [2.175, 6.215, 9.335], [1.203, 6.493, 1.426], [7.703, 4.15, 10.054], [8.444, 1.226, 8.539], [2.211, 1.37, 0.349], [1.784, 1.358, 7.893], [6.564, 0.813, 4.469], [5.165, 5.945, 10.049], [0.854, 5.242, 4.22], [8.796, 1.464, 0.87], [6.776, 8.702, 8.696], [10.13, 2.453, 5.921], [9.49, 7.92, 3.23], [3.865, 7.702, 1.658], [1.284, 10.178, 5.273], [1.796, 9.518, 2.504], [4.902, 0.002, 1.82], [5.344, 0.544, 9.322], [9.806, 0.53, 3.329], [7.353, 9.359, 1.24], [0.238, 10.007, 10.127], [0.263, 7.944, 7.547], [3.318, 1.71, 3.691], [7.407, 3.653, 4.711], [3.422, 7.32, 4.591], [0.758, 3.197, 1.757], [5.554, 6.112, 7.034]], "O": [[3.07, 2.678, 7.654], [7.129, 2.378, 3.363], [5.428, 4.538, 1.888], [4.774, 9.546, 8.503], [4.703, 0.927, 4.92], [8.977, 1.015, 6.843], [8.726, 10.467, 1.764], [2.414, 8.598, 5.452], [1.047, 10.488, 1.108], [7.065, 0.016, 8.661], [8.379, 0.207, 4.425], [6.459, 9.748, 5.626], [2.239, 2.2, 2.091], [3.926, 1.733, 10.218], [2.47, 5.801, 4.972], [0.903, 3.788, 5.319], [9.909, 2.146, 2.215], [1.519, 4.96, 8.047], [1.682, 0.361, 9.393], [6.706, 2.383, 5.83], [2.429, 0.094, 6.755], [9.491, 0.624, 9.968], [2.112, 7.703, 8.119], [0.913, 2.939, 10.512], [0.074, 9.39, 3.496], [8.958, 5.379, 9.075], [7.105, 5.404, 6.524], [10.275, 6.405, 6.851], [3.479, 3.115, 4.955], [8.109, 8.313, 7.503], [0.26, 1.156, 4.809], [5.966, 4.358, 9.6], [1.049, 4.897, 2.397], [7.62, 7.867, 2.466], [4.485, 4.572, 6.974], [0.538, 5.75, 10.323], [4.984, 7.468, 3.484], [5.48, 2.087, 8.244], [5.41, 7.044, 0.892], [5.718, 7.031, 8.657], [4.569, 7.452, 6.192], [3.519, 9.51, 1.528], [2.421, 0.061, 3.793], [9.051, 3.903, 5.461], [7.337, 2.562, 0.586], [8.787, 2.964, 9.103], [5.987, 10.396, 0.371], [10.048, 6.352, 4.096], [10.543, 9.369, 6.42], [3.591, 5.018, 9.697], [6.22, 10.007, 2.957], [0.367, 2.507, 7.626], [8.031, 5.51, 0.804], [10.223, 7.497, 1.491], [8.282, 8.016, 4.831], [7.737, 8.293, 10.339], [2.288, 7.595, 2.822], [4.685, 1.704, 2.326], [7.382, 5.372, 3.966], [2.618, 7.094, 0.365], [10.422, 8.373, 9.371]], "Sn": [[8.723, 6.108, 5.692], [8.493, 9.74, 6.157], [4.813, 2.364, 6.346], [3.459, 8.914, 7.168], [6.666, 6.029, 2.234], [9.257, 6.912, 10.364], [2.521, 4.315, 6.386], [10.581, 4.036, 9.002]]}}, "structure_relaxed_by_dft": {"cubic_cell_side_angstrom": 10.601, "positions_angstrom": {"Ga": [[4.334, 3.32, 9.162], [6.439, 8.557, 4.183], [6.068, 2.875, 1.948], [2.172, 6.215, 9.32], [1.206, 6.489, 1.427], [7.696, 4.153, 10.031], [8.435, 1.227, 8.519], [2.201, 1.361, 0.354], [1.78, 1.35, 7.889], [6.561, 0.817, 4.467], [5.151, 5.935, 10.048], [0.846, 5.237, 4.225], [8.788, 1.471, 0.855], [6.769, 8.679, 8.683], [10.115, 2.451, 5.912], [9.472, 7.917, 3.224], [3.865, 7.706, 1.648], [1.276, 10.161, 5.259], [1.788, 9.504, 2.501], [4.89, 0.018, 1.819], [5.34, 0.539, 9.318], [9.796, 0.535, 3.316], [7.345, 9.353, 1.247], [0.239, 9.981, 10.117], [0.279, 7.927, 7.523], [3.306, 1.708, 3.69], [7.383, 3.667, 4.724], [3.414, 7.307, 4.576], [0.756, 3.198, 1.759], [5.547, 6.1, 7.028]], "O": [[3.066, 2.677, 7.662], [7.126, 2.383, 3.366], [5.412, 4.554, 1.875], [4.763, 9.532, 8.494], [4.694, 0.909, 4.924], [8.968, 1.022, 6.819], [8.726, 10.458, 1.761], [2.394, 8.574, 5.449], [1.022, 10.482, 1.119], [7.062, 0.002, 8.633], [8.369, 0.186, 4.416], [6.441, 9.736, 5.65], [2.229, 2.186, 2.098], [3.927, 1.72, 10.219], [2.471, 5.786, 4.971], [0.907, 3.771, 5.316], [9.883, 2.164, 2.214], [1.52, 4.955, 8.033], [1.69, 0.339, 9.382], [6.69, 2.38, 5.838], [2.441, 0.101, 6.737], [9.481, 0.614, 9.944], [2.128, 7.696, 8.099], [0.914, 2.934, 10.496], [0.08, 9.374, 3.506], [8.942, 5.383, 9.045], [7.099, 5.381, 6.519], [10.289, 6.382, 6.82], [3.48, 3.108, 4.959], [8.115, 8.276, 7.494], [0.269, 1.162, 4.791], [5.957, 4.352, 9.577], [1.061, 4.895, 2.398], [7.623, 7.861, 2.46], [4.481, 4.566, 6.968], [0.533, 5.735, 10.313], [4.984, 7.455, 3.468], [5.481, 2.078, 8.238], [5.419, 7.055, 0.885], [5.706, 7.025, 8.65], [4.579, 7.453, 6.168], [3.504, 9.514, 1.513], [2.432, 0.047, 3.793], [9.039, 3.91, 5.464], [7.316, 2.558, 0.575], [8.788, 2.96, 9.099], [5.985, 10.389, 0.372], [10.021, 6.339, 4.08], [10.527, 9.369, 6.42], [3.575, 5.003, 9.702], [6.209, 9.992, 2.955], [0.364, 2.504, 7.624], [8.025, 5.508, 0.806], [10.216, 7.505, 1.48], [8.265, 8.006, 4.835], [7.735, 8.287, 10.325], [2.287, 7.583, 2.822], [4.679, 1.722, 2.336], [7.355, 5.379, 3.963], [2.618, 7.102, 0.355], [10.419, 8.348, 9.35]], "Sn": [[8.712, 6.107, 5.692], [8.475, 9.727, 6.162], [4.798, 2.341, 6.351], [3.465, 8.915, 7.143], [6.657, 6.037, 2.233], [9.246, 6.908, 10.345], [2.524, 4.308, 6.381], [10.576, 4.035, 8.988]]}}, "run_times": ["melt and quench on the learned potential PET-MAD-S 1.6 (with VASP's single points, to correct its pressure), 6 runs (96 to 99 atoms): 1,742 to 4,107 s each on 16 vCPUs (AMD EPYC, Intel Xeon).", "r²SCAN+rVV10 relaxation in VASP, 6 runs (96 to 99 atoms): 657 to 2,600 s each on 16 vCPUs (AMD EPYC, Intel Xeon).", "r²SCAN response to a field in VASP, 4 runs (96 to 99 atoms): 1,254 to 2,542 s each on 16 vCPUs (AMD EPYC, Intel Xeon).", "r²SCAN+rVV10 force constants in VASP, 4 runs (96 to 99 atoms): 1,298 to 2,146 s each on 16 vCPUs (AMD EPYC, Intel Xeon).", "r²SCAN+rVV10 elastic constants in VASP, 6 runs (96 to 99 atoms): 1,683 to 4,607 s each on 16 vCPUs (AMD EPYC, Intel Xeon).", "HSE06 levels in VASP, 4 runs (96 to 99 atoms): 264 to 451 s each on 16 vCPUs (AMD EPYC, Intel Xeon).", "r²SCAN optical spectrum in VASP, 4 runs (96 to 99 atoms): 1,342 to 2,562 s each on 16 vCPUs (AMD EPYC, Intel Xeon)."]}